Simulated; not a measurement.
{"formula": "TiC", "space_group": "Fm-3m", "property": "relaxed structure and ground state", "method": {"name": "RPBE", "program": "dft", "in_general": "The crystal is relaxed with density functional theory in a plane-wave PAW code, using RPBE, a GGA functional, with spin. DFT starts from a learned potential's guess (PET-MAD or PET-OMat) where that lies near the starting structure, and from the starting structure too where the guess goes far. A few collinear magnetic orders are tried wherever a moment survives, and the relaxation keeps the starting symmetry unless such an order lowers it. All this is at 0 K, for perfectly ordered crystals, without zero-point energy, spin–orbit coupling, a Hubbard U or long-range dispersion forces."}, "values": {"volume_Å3_per_atom": 10.36, "density_g_per_cm3": 4.8, "formation_energy_eV_per_atom": -0.779, "band_gap_eV": 0.0, "magnetic_order": "none"}, "structure": {"cell": {"a": 4.359}, "sites": [["Ti", "4a", 0, 0, 0], ["C", "4b", 0.5, 0.5, 0.5]], "relaxed_in": "RPBE", "starting_structure": "a measured one from the Crystallography Open Database", "before_relaxation": {"space_group": "Fm-3m", "cell": {"a": 4.328}, "sites": [["Ti", "4a", 0, 0, 0], ["C", "4b", 0.5, 0.5, 0.5]]}}, "measured": ["Measured at an unlisted temperature: a = 4.328 Å (Acta Chemica Scandinavica A 32, 89, 1978; COD 9012564). The relaxed volume is 2.2% larger."], "notes_on_the_results": {"notes": ["Relaxed TiC: space group Fm-3m, 2 atoms in the primitive cell, 10.36 Å³ per atom, 4.80 g/cm³", "Neighbours: Ti has 6 C at 2.18 Å and 12 Ti at 3.08 Å [TiC₆ octahedron]. C has 6 Ti at 2.18 Å.", "Formation energy: −0.779 eV per atom, from hcp Ti (space group P6_3/mmc) and graphite (space group P6_3/mmc).", "Magnetism: no moments. No lower state came from starting with parallel spins.", "Band gap (RPBE): none, so it is a metal. Its electrons could fill whole bands, but these overlap the next by at least 1.11 eV. The density of states at the Fermi level, averaged over about 0.1 eV, is 0.14 per eV per atom."]}, "run_times": {"this_calculation": ["RPBE single point, 4 runs (2 atoms): from 1 s (432 k-points, spin-polarised) to 2 s (14×14×14 k-mesh, spin-polarised, light settings) on 4 vCPUs (AMD EPYC), summing to 5 s.", "RPBE relaxation, 2 runs (2 atoms): 2 s (16×16×16 k-mesh, 4 steps) and 3 s (22×22×22 k-mesh, 3 steps) on 4 vCPUs (AMD EPYC).", "RPBE single point with band energies (2 atoms, 13×13×13 k-mesh, bands at 298 k-points): 2 s on 4 vCPUs (AMD EPYC).", "Together these used 48 vCPU-seconds."]}}